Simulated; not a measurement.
{"formula": "SrSc5In3", "space_group": "P6_3/mcm", "property": "relaxed structure and formation energy", "method": {"name": "r²SCAN", "program": "dft", "known_error": "On alloys and other crystals with few anions or none in our tests, it missed measured formation enthalpies by 0.05 eV per atom and volumes by 1.5% on average. Its competing phases and elements may have used any of our builds. Put on one zero, their energies agreed within 0.13 meV per atom in nine of ten, but about one magnetic run in fifty ended in another state."}, "notes": ["The hull is built from a list of measured and predicted phases of these elements, in the same method. Most of those were relaxed by a learned potential and then loosely by DFT, which in a few left the potential's cell as it was.", "In our tests the cohesive energies of 22 transition metals missed by 0.4 eV per atom on average, and a compound carries its elements' errors in proportion.", "The states at the Fermi level are averaged over about 0.1 eV.", "A label such as Sc1 counts that element's sites, in the structure's order.", "The formation energy is relative to fcc Sr (ferromagnetic in r²SCAN, unlike the real metal; the moments lower that metal by about 8 meV per Sr atom), hcp Sc (ferromagnetic in r²SCAN, unlike the real metal; the moments lower that metal by about 40 meV per Sc atom) and tetragonal In.", "Our list of phases has no other structure of this formula, so none was compared.", "r²SCAN can give a metal moments that are too large, or that the real one lacks, and can choose the wrong order."], "caution": "Some of these results are doubtful; see the notes after them.", "values": {"formation_energy_eV_per_atom": -0.361, "energy_above_hull_meV_per_atom": 108, "cohesive_energy_eV_per_atom": 3.6, "band_gap_eV": 0.0, "states_at_fermi_level_per_eV_per_atom": 0.75, "unenhanced_sommerfeld_coefficient_mJ_per_K2_per_mol_of_atoms": 1.78, "density_g_per_cm3": 4.87, "volume_Å3_per_atom": 24.9, "magnetic_order": "ferromagnetic", "kind_of_order_is_decided_in_this_method": false, "net_moment_μB_per_formula_unit": 1.8, "dimensions_of_bonding": 3, "is_polar": false, "nearest_neighbours_Å": {"Sc–In": 2.86, "Sc–Sc": 3.26, "Sr–Sr": 3.26}, "neighbours": {"Sc1": "8 Sc (2 at 3.26 and 6 at 3.36 Å) and 6 In at 3.37 Å", "Sc2": "5 In (1 at 2.86, 2 at 3.03 and 2 at 3.26 Å), 4 Sc at 3.36 Å and 2 Sr at 3.44 Å", "Sr": "2 Sr at 3.26 Å, 6 In at 3.43 Å and 6 Sc at 3.44 Å", "In": "9 Sc at 2.86 to 3.37 Å and 2 Sr at 3.43 Å"}, "lowest_mixture_of_other_formulas": [{"formula": "Sc2In", "space_group": "P6_3/mmc", "share_of_atoms": 0.833, "formation_energy_eV_per_atom": -0.477, "structure_is_from": "the Materials Project"}, {"formula": "Sr28In11", "space_group": "Imm2", "share_of_atoms": 0.094, "formation_energy_eV_per_atom": -0.388, "structure_is_from": "the Materials Project"}, {"formula": "Sr3In2", "space_group": "C2/c", "share_of_atoms": 0.072, "formation_energy_eV_per_atom": -0.484, "structure_is_by_analogy": true}], "energy_above_that_mixture_meV_per_atom": 108}, "structure": {"cell": {"a": 8.913, "c": 6.516}, "sites": [["Sc", "4d", "1/3", "2/3", 0], ["Sc", "6g", 0.3398, 0, 0.25], ["Sr", "2b", 0, 0, 0], ["In", "6g", 0.6608, 0, 0.25]], "relaxed_in": "r²SCAN", "before_relaxation": {"source": "a guess, made by putting other elements into a known structure and scaling its cell", "space_group": "P6_3/mcm", "cell": {"a": 8.944, "c": 6.346}, "sites": [["Sc", "4d", "1/3", "2/3", 0], ["Sc", "6g", 0.3147, 0, 0.25], ["Sr", "2b", 0, 0, 0], ["In", "6g", 0.6491, 0, 0.25]]}}, "notes_on_the_results": {"notes": ["DFT reaches this structure both by itself and after a learned potential has taken the relaxation's first steps. No distortion of lower symmetry was looked for, except any that an order of spins or orbitals brings, so the crystal may be unstable against one.", "The magnetic order is undecided, since the lowest states are too close to rank with confidence."]}, "run_times": {"relaxation_and_ground_state": ["The learned potential PET-MAD, first guess at the structure, which DFT may not use (18 atoms): 10 s on 4 vCPUs (AMD EPYC).", "r²SCAN single point, 3 runs (18 atoms): from 20 s (150 k-points, light settings) to 45 s (36 k-points, spin-polarised) on 4 vCPUs (Intel Xeon), summing to 1.8 min.", "r²SCAN single point, 13 runs (spin-polarised): from 12 s (18 atoms, 150 k-points, light settings) to 4.5 min (36 atoms, 108 k-points, light settings) on 16 vCPUs, summing to 18 min.", "r²SCAN relaxation, 4 runs (spin-polarised): from 12 s (18 atoms, 45 k-points, 5 steps) to 3.9 min (36 atoms, 48 k-points, 4 steps) on 16 vCPUs, summing to 7.3 min.", "r²SCAN single point, 3 runs (spin-polarised, light settings): from 58 s (18 atoms, 150 k-points) to 8.2 min (36 atoms, 108 k-points) on 16 vCPUs, summing to 11 min.", "r²SCAN single point with band energies (18 atoms, 288 k-points, bands at 68 k-points, spin-polarised): 49 s on 16 vCPUs (AMD EPYC).", "Together these used 10 vCPU-hours."]}}